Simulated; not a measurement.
{"formula": "SrP2", "space_group": "P2_1/c", "property": "lattice thermal conductivity", "of": {"temperature_K": 600}, "method": {"name": "the phonons' Boltzmann equation with three-phonon, four-phonon and isotope scattering, and wave-like tunnelling between branches, on forces from r²SCAN", "program": "The DFT code, phono3py 4.13 and FourPhonon 1.3, with our own scripts for the force constants", "known_error": "In our tests near 300 K, some in PBEsol, crystals that were too anharmonic for this method or had imaginary modes came out at 0.3 to 4 times the measured value."}, "notes": ["An element's sites are numbered in the order in which the structure lists them.", "Wavevectors q are in the reciprocal axes of the conventional cell."], "caution": "Some of these results are doubtful; see the notes after them.", "structure": {"cell": {"a": 6.152, "b": 11.947, "c": 7.499, "beta": 126.8}, "sites": [["Sr", "2a", 0, 0, 0], ["Sr", "4e", 0.2907, 0.1667, 0.6869], ["P", "4e", 0.1609, 0.6932, 0.3326], ["P", "4e", 0.2912, 0.6319, 0.9345], ["P", "4e", 0.4309, 0.6017, 0.2831]], "relaxed_in": "r²SCAN", "starting_structure": "a calculated one from the Materials Project"}, "values": {"conductivity_W_per_m_K": null}, "ground_state": {"method": "r²SCAN", "program": "dft", "energy_above_hull_meV_per_atom": 0, "magnetic_order": "none"}, "notes_on_the_results": {"notes": ["The conductivity isn't settled, since in displacements as large as thermal motion's at 600 K the cubic forces are 30.3% of the harmonic ones, and we trust force constants of the lattice at rest only up to 30%. Its phonons' widths are on average 6.7% of their frequencies. The fitted force constants give no imaginary phonon.", "The solution itself came to 0.81 W/(m K), as a mean over directions. That and the figures below may be far off, and count as no values. In our tests, crystals that were too anharmonic mostly came out at 0.4 to 0.9 times their measured conductivities, but CuI at 4 times. The force constants were fitted to the forces in 78 randomly displaced supercells, with Born charges found by perturbation theory with r²SCAN.", "By direction, the solution came to 0.89 W/(m K) along a, 0.74 along b and 0.83 along c, and its principal values are 0.74, 0.81 and 0.89. The lowest lies along b.", "The heat capacity is 1.65 MJ/(m³ K). In displacements as large as classical thermal motion's, the cubic forces are 30% of the harmonic ones. The strongest bonds set that figure, which says little of a loosely held atom. Over all the modes, most of which carry little heat, the phonons' widths are on average 6.7% of their frequencies. Four-phonon collisions make 10% of the scattering of those that carry the heat.", "Half of the heat is carried by phonons below 38 cm⁻¹, and nine tenths below 104, in a spectrum that reaches 428 and whose widest gap runs from 263 to 385. Half is carried by free paths of over 12 nm, in modes that hold 0.47% of the heat capacity. Half is carried by phonons that are faster than 2.5 km/s, and half by those that live longer than 4.7 ps. These medians follow whichever modes still carry the heat, so more scattering can raise them.", "By frequency, in steps of 20 cm⁻¹ from zero, the shares of the heat are 16, 38, 20, 10, 6, 5 and 2%, with 4% above 140. By branch, counted from the lowest at each wavevector, the first 6 carry 22, 28, 21, 4, 3 and 3%, and the other 48 together 19%.", "These are the 8 modes with the largest shares of the heat on this mesh of 405 wavevectors, each with its number of equivalent wavevectors, its frequency, speed and lifetime, and their joint share: branch 2 at q = (0, 0, 1/9), ×2, 18 cm⁻¹, 3.0 km/s, 26 ps, 3.4%; branch 1 at q = (0, 1/5, 0), ×2, 15 cm⁻¹, 2.6 km/s, 31 ps, 2.7%; branch 1 at q = (1/9, 0, −1/9), ×2, 19 cm⁻¹, 3.0 km/s, 20 ps, 2.7%; branch 1 at q = (0, 0, 1/9), ×2, 17 cm⁻¹, 2.5 km/s, 29 ps, 2.6%; branch 2 at q = (0, 1/5, 0), ×2, 17 cm⁻¹, 3.0 km/s, 21 ps, 2.6%; branch 3 at q = (0, 1/5, 0), ×2, 24 cm⁻¹, 4.2 km/s, 10 ps, 2.5%; branch 3 at q = (0, 1/5, 1/9), ×4, 38 cm⁻¹, 4.3 km/s, 5.5 ps, 2.4%; branch 3 at q = (1/9, 1/5, 0), ×4, 45 cm⁻¹, 4.5 km/s, 4.9 ps, 2.4%. The modes nearest Γ also stand for the longer waves that the mesh misses, so their shares, and those of the lowest frequencies, depend on the mesh.", "It would be 8% higher without four-phonon scattering, the same with one isotope of each element, and 1% higher by relaxation times. Tunnelling between modes gives 26% of it, or 0.21 W/(m K), which is left out of the shares of the heat above. Our own correction for the longest sound waves, which phono3py's mesh samples poorly, gives 13% of the conductivity. In grains of 100 nm, whose walls scatter every phonon, it is 0.70 W/(m K), or 86% as much. Of the heat in those grains, tunnelling aside, half is carried below 44 cm⁻¹ and nine tenths below 109, and the lowest three branches carry 65%. With the bulk crystal's tunnelling, the conductivity within such a grain is 0.78 W/(m K) along a, 0.63 along b and 0.72 along c. Tunnelling isn't calculated again for the mean values without four-phonon scattering, with one isotope of each element and in grains, but is held at 0.21 W/(m K).", "By the fitted force constants, the lowest optical mode at Γ is 53 cm⁻¹, with 75% of its kinetic energy on Sr (75% on Sr2) and 25% on P (10% on P1); and the lowest mode of the waves that double the cell, at q = (0, 1/2, 0), is 35 cm⁻¹, with 62% of its kinetic energy on Sr (45% on Sr2 and 16% on Sr1) and 38% on P (13% on P1 and 13% on P3). Under 40 cm⁻¹ the fit can be off by tens of cm⁻¹, and can hide a weak instability.", "At 600 K its phonons are strongly damped. Heat then also shifts their frequencies, which is left out, and can change the value by a third or more.", "A separate calculation of its harmonic spectrum, by frozen waves, found no imaginary mode at its own wavevectors.", "The remaining notes are on the crystal's structure and ground state.", "At its size, the gap in r²SCAN is typically 20 to 40% too narrow, by our tests, and can be under half the real one."]}, "run_times": {"this_property": ["Drawing of randomly displaced supercells: 2 s on 4 vCPUs (AMD EPYC).", "r²SCAN single point, 82 runs: from 10 s (72 atoms, 3 k-points) to 70 s (90 atoms, 8 k-points) on 16 vCPUs, summing to 28 min.", "r²SCAN DFPT permittivity and Born charges with their ground state (18 atoms, 60 k-points, further k-points of its own for the field's response): 93 s on 16 vCPUs (AMD EPYC).", "phono3py and FourPhonon, phonon Boltzmann transport with three-phonon scattering and randomly sampled four-phonon processes, after a fit of force constants to given forces (18 atoms, 405 three-phonon q-points): 7.4 min on 16 vCPUs (AMD EPYC).", "Together these used 9.9 vCPU-hours."]}}